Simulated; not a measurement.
{"material": "amorphous CaO on GaN", "family": "amorphous insulators on GaN and silicon carbide", "design": {"channel": "GaN", "host": "Ca", "guest": null, "share": 0.5, "nitrogen": 0}, "what": "one periodic stack of partly crystallised CaO and GaN(0001), with two interfaces", "formula": "Ca59Ga120H18N120O68", "method": "Quenched from the melt with the learned potential PET-MAD, and partly relaxed in r²SCAN with the channel's inner planes held. The barriers use this stack's line-up, HSE06 edges for the channel, and dielectric-dependent PBE0 edges for the vibrating glass. The channel is two mirrored halves, whose backs are capped with hydrogen and face each other across a gap.", "check_against_measurements": {"summary": "Barriers for holes were compared with 18 photoemission values from three groups, mostly of simple oxides on GaN. A change of insulator within one group's values was 0.63 eV off, against 1.03 eV for predicting no change, but among the metal oxides alone it was hardly better than predicting no change. Barriers for electrons failed the same check (1.6 eV off, no better than no change), and oxynitrides, the interface's own dipole and the other properties are unchecked.", "properties": {"barrier for holes": {"bar": "missed, with an error in a change of 0.63 eV, where 0.5 was allowed and predicting no change gives 1.03", "least_change_taken_as_resolved": "0.65 eV"}}, "failed": {"barrier for electrons": "an error in a change of 1.63 eV, against a bar of 0.50 and 1.60 for predicting no change"}}, "known_limit": "Against 12 measured cases on GaN and SiC, ten of this method's conduction edges were within about 0.8 eV, as often high as low. MgO's was about 3 eV too low, and that of an oxide of Al and Ti 1.5 eV too high. So a change in the barrier for electrons between insulators was no better than predicting none.", "caveats": ["By our own rule, a cell is partly crystallised if its cations' strongest Bragg peak is over half a perfect crystal's. Glassy ones have 0.15 to 0.4 of it, and some lie between.", "The hybrid's gaps of these glasses can miss those of real films by about 2 eV either way. Silica's is 9.9 eV against a measured 8.9 (Afanas'ev and Stesmans, 2000), and MgO's barriers on GaN are 2.3 eV for holes and 0.1 for electrons, against a measured 1.2 and 2.8 (Supardan and colleagues, 2019)."], "caution": "Some of these results are doubtful; see the notes after them.", "quench_ps": 13.8, "partly_crystallised": true, "strongest_bragg_peak_of_the_cations": 0.735, "barriers_ev": {"electrons": 0.688, "holes": 0.926}, "r2scan_gap_at_one_k_point_ev": 0.624, "largest_force_left_ev_angstrom": 0.056, "structure_from_learned_potential": {"lattice_angstrom": [[9.567, 5.524, 0.0], [-9.567, 5.524, 0.0], [0.0, 0.0, 57.115]], "sites_fractional": [["Ga", 0.9965, 0.5173, 0.4922], ["Ga", 0.1893, 0.8443, 0.4922], ["Ga", 0.9917, 0.9856, 0.4924], ["Ga", 0.167, 0.3352, 0.4871], ["Ga", 0.3249, 0.6521, 0.4925], ["Ga", 0.3299, 0.1842, 0.4923], ["Ga", 0.5226, 0.5111, 0.4923], ["Ga", 0.663, 0.8509, 0.4922], ["Ga", 0.5002, 0.0018, 0.4872], ["Ga", 0.6584, 0.3189, 0.4924], ["Ga", 0.8336, 0.6685, 0.487], ["Ga", 0.8559, 0.1775, 0.4923], ["N", 0.1702, 0.6705, 0.4801], ["N", 0.3413, 0.0193, 0.4796], ["N", 0.1545, 0.1607, 0.4799], ["N", 0.3435, 0.4963, 0.4802], ["N", 0.4875, 0.8273, 0.4798], ["N", 0.5037, 0.3375, 0.4801], ["N", 0.6746, 0.686, 0.4796], ["N", 0.8371, 0.0041, 0.48], ["N", 0.677, 0.163, 0.4802], ["N", 0.8211, 0.4939, 0.4798], ["N", 0.0102, 0.8297, 0.4802], ["N", 0.0078, 0.3524, 0.4796], ["Ga", 0.1672, 0.6671, 0.4461], ["Ga", 0.3332, 0.0024, 0.4454], ["Ga", 0.1651, 0.1646, 0.4455], ["Ga", 0.3359, 0.5007, 0.4456], ["Ga", 0.4983, 0.8313, 0.4455], ["Ga", 0.5005, 0.3337, 0.4462], ["Ga", 0.6665, 0.669, 0.4454], ["Ga", 0.8339, 0.0004, 0.4461], ["Ga", 0.6692, 0.1673, 0.4456], ["Ga", 0.8318, 0.498, 0.4455], ["Ga", 0.0026, 0.8341, 0.4456], ["Ga", 0.9998, 0.3357, 0.4454], ["N", 0.0, 0.5, 0.4346], ["N", 0.1667, 0.8333, 0.4346], ["N", 0.0, 0.0, 0.4346], ["N", 0.1667, 0.3333, 0.4346], ["N", 0.3333, 0.6667, 0.4346], ["N", 0.3333, 0.1667, 0.4346], ["N", 0.5, 0.5, 0.4346], ["N", 0.6667, 0.8333, 0.4346], ["N", 0.5, 0.0, 0.4346], ["N", 0.6667, 0.3333, 0.4346], ["N", 0.8333, 0.6667, 0.4346], ["N", 0.8333, 0.1667, 0.4346], ["Ga", 0.0, 0.5, 0.4003], ["Ga", 0.1667, 0.8333, 0.4003], ["Ga", 0.0, 0.0, 0.4003], ["Ga", 0.1667, 0.3333, 0.4003], ["Ga", 0.3333, 0.6667, 0.4003], ["Ga", 0.3333, 0.1667, 0.4003], ["Ga", 0.5, 0.5, 0.4003], ["Ga", 0.6667, 0.8333, 0.4003], ["Ga", 0.5, 0.0, 0.4003], ["Ga", 0.6667, 0.3333, 0.4003], ["Ga", 0.8333, 0.6667, 0.4003], ["Ga", 0.8333, 0.1667, 0.4003], ["N", 0.1667, 0.6667, 0.3891], ["N", 0.3333, 1.0, 0.3891], ["N", 0.1667, 0.1667, 0.3891], ["N", 0.3333, 0.5, 0.3891], ["N", 0.5, 0.8333, 0.3891], ["N", 0.5, 0.3333, 0.3891], ["N", 0.6667, 0.6667, 0.3891], ["N", 0.8333, 1.0, 0.3891], ["N", 0.6667, 0.1667, 0.3891], ["N", 0.8333, 0.5, 0.3891], ["N", 0.0, 0.8333, 0.3891], ["N", 1.0, 0.3333, 0.3891], ["Ga", 0.1667, 0.6667, 0.3548], ["Ga", 0.3333, 1.0, 0.3548], ["Ga", 0.1667, 0.1667, 0.3548], ["Ga", 0.3333, 0.5, 0.3548], ["Ga", 0.5, 0.8333, 0.3548], ["Ga", 0.5, 0.3333, 0.3548], ["Ga", 0.6667, 0.6667, 0.3548], ["Ga", 0.8333, 1.0, 0.3548], ["Ga", 0.6667, 0.1667, 0.3548], ["Ga", 0.8333, 0.5, 0.3548], ["Ga", 0.0, 0.8333, 0.3548], ["Ga", 1.0, 0.3333, 0.3548], ["N", 0.0, 0.5, 0.3436], ["N", 0.1667, 0.8333, 0.3436], ["N", 0.0, 0.0, 0.3436], ["N", 0.1667, 0.3333, 0.3436], ["N", 0.3333, 0.6667, 0.3436], ["N", 0.3333, 0.1667, 0.3436], ["N", 0.5, 0.5, 0.3436], ["N", 0.6667, 0.8333, 0.3436], ["N", 0.5, 0.0, 0.3436], ["N", 0.6667, 0.3333, 0.3436], ["N", 0.8333, 0.6667, 0.3436], ["N", 0.8333, 0.1667, 0.3436], ["Ga", 0.0, 0.5, 0.3094], ["Ga", 0.1667, 0.8333, 0.3094], ["Ga", 0.0, 0.0, 0.3094], ["Ga", 0.1667, 0.3333, 0.3094], ["Ga", 0.3333, 0.6667, 0.3094], ["Ga", 0.3333, 0.1667, 0.3094], ["Ga", 0.5, 0.5, 0.3094], ["Ga", 0.6667, 0.8333, 0.3094], ["Ga", 0.5, 0.0, 0.3094], ["Ga", 0.6667, 0.3333, 0.3094], ["Ga", 0.8333, 0.6667, 0.3094], ["Ga", 0.8333, 0.1667, 0.3094], ["N", 0.1667, 0.6667, 0.2982], ["N", 0.3333, 1.0, 0.2982], ["N", 0.1667, 0.1667, 0.2982], ["N", 0.3333, 0.5, 0.2982], ["N", 0.5, 0.8333, 0.2982], ["N", 0.5, 0.3333, 0.2982], ["N", 0.6667, 0.6667, 0.2982], ["N", 0.8333, 1.0, 0.2982], ["N", 0.6667, 0.1667, 0.2982], ["N", 0.8333, 0.5, 0.2982], ["N", 0.0, 0.8333, 0.2982], ["N", 1.0, 0.3333, 0.2982], ["H", 0.3333, 1.0, 0.2803], ["H", 0.1667, 0.1667, 0.2803], ["H", 0.3333, 0.5, 0.2803], ["H", 0.5, 0.8333, 0.2803], ["H", 0.6667, 0.6667, 0.2803], ["H", 0.6667, 0.1667, 0.2803], ["H", 0.8333, 0.5, 0.2803], ["H", 0.0, 0.8333, 0.2803], ["H", 1.0, 0.3333, 0.2803], ["Ga", 0.9992, 0.4998, 0.0044], ["Ga", 0.1503, 0.8105, 0.9988], ["Ga", 0.0131, 0.0058, 0.998], ["Ga", 0.1577, 0.343, 0.9973], ["Ga", 0.3521, 0.6732, 0.9977], ["Ga", 0.3312, 0.1613, 0.0041], ["Ga", 0.4826, 0.4778, 0.9982], ["Ga", 0.6781, 0.8244, 0.9987], ["Ga", 0.4904, 0.0079, 0.9992], ["Ga", 0.681, 0.3379, 0.999], ["Ga", 0.8216, 0.6815, 0.0013], ["Ga", 0.8144, 0.141, 0.9993], ["N", 0.1752, 0.6603, 0.0112], ["N", 0.3152, 0.9859, 0.0118], ["N", 0.171, 0.1788, 0.0106], ["N", 0.3286, 0.4982, 0.0104], ["N", 0.5126, 0.8447, 0.0094], ["N", 0.5047, 0.3246, 0.0109], ["N", 0.6442, 0.648, 0.0126], ["N", 0.8407, 0.9921, 0.0112], ["N", 0.6635, 0.1656, 0.0113], ["N", 0.8376, 0.5142, 0.0112], ["N", 0.999, 0.8346, 0.0112], ["N", 0.9831, 0.3224, 0.0108], ["Ga", 0.1698, 0.6674, 0.0456], ["Ga", 0.3314, 0.9972, 0.0459], ["Ga", 0.1658, 0.1684, 0.0452], ["Ga", 0.3329, 0.5001, 0.0446], ["Ga", 0.5024, 0.8351, 0.0443], ["Ga", 0.502, 0.3341, 0.0455], ["Ga", 0.663, 0.6645, 0.0459], ["Ga", 0.8342, 0.9985, 0.0452], ["Ga", 0.6665, 0.1666, 0.0452], ["Ga", 0.8327, 0.5019, 0.0458], ["Ga", 0.0007, 0.8344, 0.0452], ["Ga", 0.9981, 0.3303, 0.0454], ["N", 0.0, 0.5, 0.0567], ["N", 0.1667, 0.8333, 0.0567], ["N", 0.0, 0.0, 0.0567], ["N", 0.1667, 0.3333, 0.0567], ["N", 0.3333, 0.6667, 0.0567], ["N", 0.3333, 0.1667, 0.0567], ["N", 0.5, 0.5, 0.0567], ["N", 0.6667, 0.8333, 0.0567], ["N", 0.5, 0.0, 0.0567], ["N", 0.6667, 0.3333, 0.0567], ["N", 0.8333, 0.6667, 0.0567], ["N", 0.8333, 0.1667, 0.0567], ["Ga", 0.0, 0.5, 0.0909], ["Ga", 0.1667, 0.8333, 0.0909], ["Ga", 0.0, 0.0, 0.0909], ["Ga", 0.1667, 0.3333, 0.0909], ["Ga", 0.3333, 0.6667, 0.0909], ["Ga", 0.3333, 0.1667, 0.0909], ["Ga", 0.5, 0.5, 0.0909], ["Ga", 0.6667, 0.8333, 0.0909], ["Ga", 0.5, 0.0, 0.0909], ["Ga", 0.6667, 0.3333, 0.0909], ["Ga", 0.8333, 0.6667, 0.0909], ["Ga", 0.8333, 0.1667, 0.0909], ["N", 0.1667, 0.6667, 0.1022], ["N", 0.3333, 1.0, 0.1022], ["N", 0.1667, 0.1667, 0.1022], ["N", 0.3333, 0.5, 0.1022], ["N", 0.5, 0.8333, 0.1022], ["N", 0.5, 0.3333, 0.1022], ["N", 0.6667, 0.6667, 0.1022], ["N", 0.8333, 1.0, 0.1022], ["N", 0.6667, 0.1667, 0.1022], ["N", 0.8333, 0.5, 0.1022], ["N", 0.0, 0.8333, 0.1022], ["N", 1.0, 0.3333, 0.1022], ["Ga", 0.1667, 0.6667, 0.1364], ["Ga", 0.3333, 1.0, 0.1364], ["Ga", 0.1667, 0.1667, 0.1364], ["Ga", 0.3333, 0.5, 0.1364], ["Ga", 0.5, 0.8333, 0.1364], ["Ga", 0.5, 0.3333, 0.1364], ["Ga", 0.6667, 0.6667, 0.1364], ["Ga", 0.8333, 1.0, 0.1364], ["Ga", 0.6667, 0.1667, 0.1364], ["Ga", 0.8333, 0.5, 0.1364], ["Ga", 0.0, 0.8333, 0.1364], ["Ga", 1.0, 0.3333, 0.1364], ["N", 0.0, 0.5, 0.1476], ["N", 0.1667, 0.8333, 0.1476], ["N", 0.0, 0.0, 0.1476], ["N", 0.1667, 0.3333, 0.1476], ["N", 0.3333, 0.6667, 0.1476], ["N", 0.3333, 0.1667, 0.1476], ["N", 0.5, 0.5, 0.1476], ["N", 0.6667, 0.8333, 0.1476], ["N", 0.5, 0.0, 0.1476], ["N", 0.6667, 0.3333, 0.1476], ["N", 0.8333, 0.6667, 0.1476], ["N", 0.8333, 0.1667, 0.1476], ["Ga", 0.0, 0.5, 0.1819], ["Ga", 0.1667, 0.8333, 0.1819], ["Ga", 0.0, 0.0, 0.1819], ["Ga", 0.1667, 0.3333, 0.1819], ["Ga", 0.3333, 0.6667, 0.1819], ["Ga", 0.3333, 0.1667, 0.1819], ["Ga", 0.5, 0.5, 0.1819], ["Ga", 0.6667, 0.8333, 0.1819], ["Ga", 0.5, 0.0, 0.1819], ["Ga", 0.6667, 0.3333, 0.1819], ["Ga", 0.8333, 0.6667, 0.1819], ["Ga", 0.8333, 0.1667, 0.1819], ["N", 0.1667, 0.6667, 0.1931], ["N", 0.3333, 1.0, 0.1931], ["N", 0.1667, 0.1667, 0.1931], ["N", 0.3333, 0.5, 0.1931], ["N", 0.5, 0.8333, 0.1931], ["N", 0.5, 0.3333, 0.1931], ["N", 0.6667, 0.6667, 0.1931], ["N", 0.8333, 1.0, 0.1931], ["N", 0.6667, 0.1667, 0.1931], ["N", 0.8333, 0.5, 0.1931], ["N", 0.0, 0.8333, 0.1931], ["N", 1.0, 0.3333, 0.1931], ["H", 0.3333, 1.0, 0.211], ["H", 0.1667, 0.1667, 0.211], ["H", 0.3333, 0.5, 0.211], ["H", 0.5, 0.8333, 0.211], ["H", 0.6667, 0.6667, 0.211], ["H", 0.6667, 0.1667, 0.211], ["H", 0.8333, 0.5, 0.211], ["H", 0.0, 0.8333, 0.211], ["H", 1.0, 0.3333, 0.211], ["Ca", 0.1222, 0.4903, 0.6859], ["O", 0.7456, 0.4739, 0.6132], ["Ca", 0.8613, 0.6021, 0.9509], ["O", 0.6394, 0.8259, 0.9219], ["Ca", 0.6515, 0.9591, 0.7294], ["O", 0.1827, 0.6875, 0.5678], ["Ca", 0.9645, 0.9133, 0.5899], ["Ca", 0.1104, 0.8203, 0.6834], ["O", 0.5169, 0.3549, 0.5679], ["O", 0.7719, 0.761, 0.9739], ["O", 0.4062, 0.7024, 0.9663], ["O", 0.8495, 0.0203, 0.5678], ["Ca", 0.5173, 0.6904, 0.6357], ["O", 0.0746, 0.0401, 0.9672], ["O", 0.5188, 0.6886, 0.5673], ["Ca", 0.7421, 0.069, 0.9031], ["Ca", 0.7345, 0.1279, 0.5435], ["Ca", 0.0683, 0.7934, 0.5434], ["Ca", 0.296, 0.2434, 0.5898], ["O", 0.9553, 0.5825, 0.6637], ["O", 0.2994, 0.5842, 0.6585], ["Ca", 0.1975, 0.2496, 0.9444], ["O", 0.4112, 0.4728, 0.613], ["O", 0.9773, 0.4897, 0.9248], ["O", 0.6987, 0.1405, 0.7499], ["O", 0.2217, 0.7153, 0.7042], ["O", 0.3, 0.9162, 0.6578], ["Ca", 0.0738, 0.4656, 0.5438], ["Ca", 0.7267, 0.8146, 0.6822], ["Ca", 0.8645, 0.3657, 0.6378], ["O", 0.2371, 0.4002, 0.709], ["Ca", 0.7385, 0.4657, 0.5431], ["O", 0.4392, 0.8399, 0.7484], ["O", 0.643, 0.2583, 0.659], ["Ca", 0.6614, 0.108, 0.8502], ["Ca", 0.1867, 0.031, 0.6369], ["O", 0.2952, 0.5889, 0.523], ["O", 0.6286, 0.256, 0.523], ["Ca", 0.9605, 0.245, 0.5902], ["O", 0.5379, 0.9666, 0.8808], ["O", 0.6323, 0.919, 0.6569], ["O", 0.8509, 0.3544, 0.5673], ["Ca", 0.6049, 0.2357, 0.7305], ["Ca", 0.0508, 0.1147, 0.6867], ["O", 0.7452, 0.1376, 0.6134], ["O", 0.962, 0.9229, 0.523], ["O", 0.5221, 0.7124, 0.7024], ["O", 0.2063, 0.0376, 0.7027], ["O", 0.8497, 0.6877, 0.5654], ["O", 0.9698, 0.5659, 0.5221], ["O", 0.1182, 0.3759, 0.9671], ["O", 0.4122, 0.1378, 0.613], ["O", 0.2717, 0.8848, 0.5218], ["Ca", 0.7662, 0.6966, 0.9041], ["Ca", 0.1919, 0.9396, 0.9474], ["O", 0.965, 0.9131, 0.6605], ["O", 0.2935, 0.5278, 0.917], ["O", 0.4346, 0.409, 0.9678], ["Ca", 0.8558, 0.0236, 0.6355], ["O", 0.1829, 0.3536, 0.5659], ["O", 0.3238, 0.1482, 0.9285], ["Ca", 0.4051, 0.7984, 0.5432], ["Ca", 0.3283, 0.9308, 0.7291], ["Ca", 0.4219, 0.8191, 0.6812], ["Ca", 0.4298, 0.756, 0.9012], ["Ca", 0.06, 0.7089, 0.9049], ["O", 0.0727, 0.8, 0.6135], ["O", 0.6627, 0.5098, 0.9272], ["Ca", 0.2921, 0.9102, 0.5897], ["Ca", 0.87, 0.2769, 0.9495], ["Ca", 0.1901, 0.3572, 0.6381], ["O", 0.6363, 0.8991, 0.5221], ["O", 0.3031, 0.2318, 0.5223], ["O", 0.5956, 0.0725, 0.8149], ["O", 0.4053, 0.1341, 0.7477], ["O", 0.1845, 0.0211, 0.5676], ["O", 0.8304, 0.0172, 0.7006], ["O", 0.2963, 0.831, 0.92], ["O", 0.0731, 0.1347, 0.6136], ["O", 0.0745, 0.4723, 0.6137], ["O", 0.605, 0.5518, 0.5218], ["Ca", 0.8739, 0.9469, 0.9455], ["O", 0.7448, 0.8042, 0.6134], ["Ca", 0.7414, 0.7988, 0.5434], ["Ca", 0.7377, 0.1231, 0.6801], ["O", 0.5299, 0.0409, 0.7023], ["Ca", 0.7756, 0.3981, 0.9004], ["Ca", 0.3116, 0.2332, 0.7263], ["O", 0.971, 0.2599, 0.6617], ["Ca", 0.5213, 0.0269, 0.6344], ["O", 0.7462, 0.3743, 0.9686], ["Ca", 0.4285, 0.0521, 0.9058], ["Ca", 0.6313, 0.9099, 0.5896], ["Ca", 0.963, 0.5779, 0.5904], ["Ca", 0.5467, 0.941, 0.9507], ["O", 0.4075, 0.8022, 0.613], ["Ca", 0.3474, 0.6408, 0.7286], ["O", 0.6385, 0.5866, 0.6602], ["O", 0.9646, 0.1716, 0.9243], ["Ca", 0.2966, 0.5795, 0.59], ["O", 0.4486, 0.0457, 0.9695], ["Ca", 0.5091, 0.5936, 0.943], ["Ca", 0.4096, 0.133, 0.5438], ["O", 0.5167, 0.0195, 0.5656], ["Ca", 0.1919, 0.6941, 0.6359], ["Ca", 0.053, 0.3607, 0.9015], ["Ca", 0.4276, 0.4836, 0.6855], ["Ca", 0.7173, 0.4609, 0.6793], ["Ca", 0.6364, 0.2532, 0.5903], ["O", 0.938, 0.2185, 0.5219], ["Ca", 0.5354, 0.2825, 0.9476], ["Ca", 0.0702, 0.1314, 0.5432], ["O", 0.0944, 0.731, 0.9691], ["O", 0.9603, 0.8049, 0.927], ["Ca", 0.4022, 0.4614, 0.5435], ["O", 0.3079, 0.253, 0.657], ["O", 0.8417, 0.2559, 0.8796], ["O", 0.7638, 0.0654, 0.969], ["Ca", 0.4151, 0.1417, 0.6805], ["Ca", 0.631, 0.5795, 0.5898], ["Ca", 0.5432, 0.0424, 0.7782], ["Ca", 0.8591, 0.6985, 0.6373], ["Ca", 0.1959, 0.5959, 0.9467], ["O", 0.8701, 0.6075, 0.8849], ["O", 0.5227, 0.3488, 0.7033], ["O", 0.64, 0.1661, 0.9245], ["Ca", 0.5135, 0.3585, 0.6347]]}, "structure_after_r2scan": {"lattice_angstrom": [[9.567, 5.524, 0.0], [-9.567, 5.524, 0.0], [0.0, 0.0, 57.115]], "sites_fractional": [["Ga", 0.9949, 0.5142, 0.4926], ["Ga", 0.1886, 0.842, 0.4926], ["Ga", 0.9901, 0.9825, 0.4927], ["Ga", 0.1674, 0.3341, 0.4875], ["Ga", 0.3233, 0.649, 0.4927], ["Ga", 0.3283, 0.1809, 0.4927], ["Ga", 0.5218, 0.5086, 0.4926], ["Ga", 0.6615, 0.8477, 0.4926], ["Ga", 0.5007, 0.0006, 0.4875], ["Ga", 0.6566, 0.3157, 0.4927], ["Ga", 0.834, 0.6674, 0.4874], ["Ga", 0.8551, 0.1752, 0.4927], ["N", 0.1689, 0.6681, 0.4803], ["N", 0.3408, 0.0166, 0.4799], ["N", 0.1538, 0.1591, 0.4801], ["N", 0.3435, 0.495, 0.4802], ["N", 0.4869, 0.8256, 0.4801], ["N", 0.5021, 0.3348, 0.4803], ["N", 0.674, 0.6833, 0.4799], ["N", 0.8356, 0.0015, 0.4803], ["N", 0.6768, 0.1616, 0.4802], ["N", 0.8203, 0.4923, 0.4801], ["N", 0.0102, 0.8283, 0.4802], ["N", 0.0073, 0.3499, 0.4799], ["Ga", 0.167, 0.6669, 0.4464], ["Ga", 0.3333, 0.0024, 0.4457], ["Ga", 0.1649, 0.1644, 0.4457], ["Ga", 0.3359, 0.5005, 0.4458], ["Ga", 0.4981, 0.8311, 0.4457], ["Ga", 0.5003, 0.3335, 0.4464], ["Ga", 0.6666, 0.669, 0.4457], ["Ga", 0.8337, 0.0002, 0.4464], ["Ga", 0.6692, 0.1671, 0.4458], ["Ga", 0.8315, 0.4977, 0.4457], ["Ga", 0.0026, 0.8338, 0.4458], ["Ga", 0.9999, 0.3357, 0.4457], ["N", 0.0, 0.5, 0.4346], ["N", 0.1667, 0.8333, 0.4346], ["N", 0.0, 0.0, 0.4346], ["N", 0.1667, 0.3333, 0.4346], ["N", 0.3333, 0.6667, 0.4346], ["N", 0.3333, 0.1667, 0.4346], ["N", 0.5, 0.5, 0.4346], ["N", 0.6667, 0.8333, 0.4346], ["N", 0.5, 0.0, 0.4346], ["N", 0.6667, 0.3333, 0.4346], ["N", 0.8333, 0.6667, 0.4346], ["N", 0.8333, 0.1667, 0.4346], ["Ga", 0.0, 0.5, 0.4003], ["Ga", 0.1667, 0.8333, 0.4003], ["Ga", 0.0, 0.0, 0.4003], ["Ga", 0.1667, 0.3333, 0.4003], ["Ga", 0.3333, 0.6667, 0.4003], ["Ga", 0.3333, 0.1667, 0.4003], ["Ga", 0.5, 0.5, 0.4003], ["Ga", 0.6667, 0.8333, 0.4003], ["Ga", 0.5, 0.0, 0.4003], ["Ga", 0.6667, 0.3333, 0.4003], ["Ga", 0.8333, 0.6667, 0.4003], ["Ga", 0.8333, 0.1667, 0.4003], ["N", 0.1667, 0.6667, 0.3891], ["N", 0.3333, 1.0, 0.3891], ["N", 0.1667, 0.1667, 0.3891], ["N", 0.3333, 0.5, 0.3891], ["N", 0.5, 0.8333, 0.3891], ["N", 0.5, 0.3333, 0.3891], ["N", 0.6667, 0.6667, 0.3891], ["N", 0.8333, 1.0, 0.3891], ["N", 0.6667, 0.1667, 0.3891], ["N", 0.8333, 0.5, 0.3891], ["N", 0.0, 0.8333, 0.3891], ["N", 1.0, 0.3333, 0.3891], ["Ga", 0.1667, 0.6667, 0.3548], ["Ga", 0.3333, 1.0, 0.3548], ["Ga", 0.1667, 0.1667, 0.3548], ["Ga", 0.3333, 0.5, 0.3548], ["Ga", 0.5, 0.8333, 0.3548], ["Ga", 0.5, 0.3333, 0.3548], ["Ga", 0.6667, 0.6667, 0.3548], ["Ga", 0.8333, 1.0, 0.3548], ["Ga", 0.6667, 0.1667, 0.3548], ["Ga", 0.8333, 0.5, 0.3548], ["Ga", 0.0, 0.8333, 0.3548], ["Ga", 1.0, 0.3333, 0.3548], ["N", 0.0, 0.5, 0.3436], ["N", 0.1667, 0.8333, 0.3436], ["N", 0.0, 0.0, 0.3436], ["N", 0.1667, 0.3333, 0.3436], ["N", 0.3333, 0.6667, 0.3436], ["N", 0.3333, 0.1667, 0.3436], ["N", 0.5, 0.5, 0.3436], ["N", 0.6667, 0.8333, 0.3436], ["N", 0.5, 0.0, 0.3436], ["N", 0.6667, 0.3333, 0.3436], ["N", 0.8333, 0.6667, 0.3436], ["N", 0.8333, 0.1667, 0.3436], ["Ga", 0.0, 0.5, 0.3094], ["Ga", 0.1667, 0.8333, 0.3094], ["Ga", 0.0, 0.0, 0.3094], ["Ga", 0.1667, 0.3333, 0.3094], ["Ga", 0.3333, 0.6667, 0.3094], ["Ga", 0.3333, 0.1667, 0.3094], ["Ga", 0.5, 0.5, 0.3094], ["Ga", 0.6667, 0.8333, 0.3094], ["Ga", 0.5, 0.0, 0.3094], ["Ga", 0.6667, 0.3333, 0.3094], ["Ga", 0.8333, 0.6667, 0.3094], ["Ga", 0.8333, 0.1667, 0.3094], ["N", 0.1667, 0.6667, 0.2982], ["N", 0.3333, 1.0, 0.2982], ["N", 0.1667, 0.1667, 0.2982], ["N", 0.3333, 0.5, 0.2982], ["N", 0.5, 0.8333, 0.2982], ["N", 0.5, 0.3333, 0.2982], ["N", 0.6667, 0.6667, 0.2982], ["N", 0.8333, 1.0, 0.2982], ["N", 0.6667, 0.1667, 0.2982], ["N", 0.8333, 0.5, 0.2982], ["N", 0.0, 0.8333, 0.2982], ["N", 1.0, 0.3333, 0.2982], ["H", 0.3333, 1.0, 0.2803], ["H", 0.1667, 0.1667, 0.2803], ["H", 0.3333, 0.5, 0.2803], ["H", 0.5, 0.8333, 0.2803], ["H", 0.6667, 0.6667, 0.2803], ["H", 0.6667, 0.1667, 0.2803], ["H", 0.8333, 0.5, 0.2803], ["H", 0.0, 0.8333, 0.2803], ["H", 1.0, 0.3333, 0.2803], ["Ga", 0.9997, 0.5011, 0.0041], ["Ga", 0.1517, 0.8126, 0.9989], ["Ga", 0.0136, 0.0076, 0.9981], ["Ga", 0.1588, 0.3452, 0.9974], ["Ga", 0.3524, 0.6747, 0.9978], ["Ga", 0.3321, 0.163, 0.0038], ["Ga", 0.4842, 0.4802, 0.9983], ["Ga", 0.6782, 0.8257, 0.9989], ["Ga", 0.4912, 0.0094, 0.9993], ["Ga", 0.6815, 0.3397, 0.9991], ["Ga", 0.8225, 0.6829, 0.0013], ["Ga", 0.816, 0.1435, 0.9993], ["N", 0.1756, 0.6616, 0.0112], ["N", 0.316, 0.9878, 0.0118], ["N", 0.1719, 0.1803, 0.0106], ["N", 0.3301, 0.5001, 0.0105], ["N", 0.5131, 0.846, 0.0096], ["N", 0.5053, 0.3265, 0.0109], ["N", 0.6455, 0.6499, 0.0127], ["N", 0.8409, 0.9937, 0.0113], ["N", 0.6645, 0.1672, 0.0114], ["N", 0.8384, 0.5159, 0.0113], ["N", 0.9998, 0.8361, 0.0112], ["N", 0.9839, 0.3241, 0.0108], ["Ga", 0.1699, 0.6674, 0.0455], ["Ga", 0.3312, 0.9975, 0.0458], ["Ga", 0.166, 0.1687, 0.0451], ["Ga", 0.3331, 0.5004, 0.0445], ["Ga", 0.5025, 0.8353, 0.0443], ["Ga", 0.502, 0.3342, 0.0454], ["Ga", 0.6631, 0.6645, 0.0459], ["Ga", 0.8343, 0.9987, 0.0451], ["Ga", 0.6666, 0.1667, 0.0451], ["Ga", 0.8329, 0.5023, 0.0457], ["Ga", 0.0007, 0.8346, 0.0452], ["Ga", 0.998, 0.3305, 0.0453], ["N", 0.0, 0.5, 0.0567], ["N", 0.1667, 0.8333, 0.0567], ["N", 0.0, 0.0, 0.0567], ["N", 0.1667, 0.3333, 0.0567], ["N", 0.3333, 0.6667, 0.0567], ["N", 0.3333, 0.1667, 0.0567], ["N", 0.5, 0.5, 0.0567], ["N", 0.6667, 0.8333, 0.0567], ["N", 0.5, 0.0, 0.0567], ["N", 0.6667, 0.3333, 0.0567], ["N", 0.8333, 0.6667, 0.0567], ["N", 0.8333, 0.1667, 0.0567], ["Ga", 0.0, 0.5, 0.0909], ["Ga", 0.1667, 0.8333, 0.0909], ["Ga", 0.0, 0.0, 0.0909], ["Ga", 0.1667, 0.3333, 0.0909], ["Ga", 0.3333, 0.6667, 0.0909], ["Ga", 0.3333, 0.1667, 0.0909], ["Ga", 0.5, 0.5, 0.0909], ["Ga", 0.6667, 0.8333, 0.0909], ["Ga", 0.5, 0.0, 0.0909], ["Ga", 0.6667, 0.3333, 0.0909], ["Ga", 0.8333, 0.6667, 0.0909], ["Ga", 0.8333, 0.1667, 0.0909], ["N", 0.1667, 0.6667, 0.1022], ["N", 0.3333, 1.0, 0.1022], ["N", 0.1667, 0.1667, 0.1022], ["N", 0.3333, 0.5, 0.1022], ["N", 0.5, 0.8333, 0.1022], ["N", 0.5, 0.3333, 0.1022], ["N", 0.6667, 0.6667, 0.1022], ["N", 0.8333, 1.0, 0.1022], ["N", 0.6667, 0.1667, 0.1022], ["N", 0.8333, 0.5, 0.1022], ["N", 0.0, 0.8333, 0.1022], ["N", 1.0, 0.3333, 0.1022], ["Ga", 0.1667, 0.6667, 0.1364], ["Ga", 0.3333, 1.0, 0.1364], ["Ga", 0.1667, 0.1667, 0.1364], ["Ga", 0.3333, 0.5, 0.1364], ["Ga", 0.5, 0.8333, 0.1364], ["Ga", 0.5, 0.3333, 0.1364], ["Ga", 0.6667, 0.6667, 0.1364], ["Ga", 0.8333, 1.0, 0.1364], ["Ga", 0.6667, 0.1667, 0.1364], ["Ga", 0.8333, 0.5, 0.1364], ["Ga", 0.0, 0.8333, 0.1364], ["Ga", 1.0, 0.3333, 0.1364], ["N", 0.0, 0.5, 0.1476], ["N", 0.1667, 0.8333, 0.1476], ["N", 0.0, 0.0, 0.1476], ["N", 0.1667, 0.3333, 0.1476], ["N", 0.3333, 0.6667, 0.1476], ["N", 0.3333, 0.1667, 0.1476], ["N", 0.5, 0.5, 0.1476], ["N", 0.6667, 0.8333, 0.1476], ["N", 0.5, 0.0, 0.1476], ["N", 0.6667, 0.3333, 0.1476], ["N", 0.8333, 0.6667, 0.1476], ["N", 0.8333, 0.1667, 0.1476], ["Ga", 0.0, 0.5, 0.1819], ["Ga", 0.1667, 0.8333, 0.1819], ["Ga", 0.0, 0.0, 0.1819], ["Ga", 0.1667, 0.3333, 0.1819], ["Ga", 0.3333, 0.6667, 0.1819], ["Ga", 0.3333, 0.1667, 0.1819], ["Ga", 0.5, 0.5, 0.1819], ["Ga", 0.6667, 0.8333, 0.1819], ["Ga", 0.5, 0.0, 0.1819], ["Ga", 0.6667, 0.3333, 0.1819], ["Ga", 0.8333, 0.6667, 0.1819], ["Ga", 0.8333, 0.1667, 0.1819], ["N", 0.1667, 0.6667, 0.1931], ["N", 0.3333, 1.0, 0.1931], ["N", 0.1667, 0.1667, 0.1931], ["N", 0.3333, 0.5, 0.1931], ["N", 0.5, 0.8333, 0.1931], ["N", 0.5, 0.3333, 0.1931], ["N", 0.6667, 0.6667, 0.1931], ["N", 0.8333, 1.0, 0.1931], ["N", 0.6667, 0.1667, 0.1931], ["N", 0.8333, 0.5, 0.1931], ["N", 0.0, 0.8333, 0.1931], ["N", 1.0, 0.3333, 0.1931], ["H", 0.3333, 1.0, 0.211], ["H", 0.1667, 0.1667, 0.211], ["H", 0.3333, 0.5, 0.211], ["H", 0.5, 0.8333, 0.211], ["H", 0.6667, 0.6667, 0.211], ["H", 0.6667, 0.1667, 0.211], ["H", 0.8333, 0.5, 0.211], ["H", 0.0, 0.8333, 0.211], ["H", 1.0, 0.3333, 0.211], ["Ca", 0.1124, 0.4708, 0.6863], ["O", 0.737, 0.4579, 0.6139], ["Ca", 0.8643, 0.6067, 0.9505], ["O", 0.6409, 0.8324, 0.9221], ["Ca", 0.6376, 0.9374, 0.7305], ["O", 0.1756, 0.6746, 0.5684], ["Ca", 0.9563, 0.8988, 0.5905], ["Ca", 0.1006, 0.8013, 0.6839], ["O", 0.5104, 0.342, 0.5685], ["O", 0.7723, 0.7648, 0.9741], ["O", 0.4077, 0.7068, 0.9666], ["O", 0.8426, 0.0075, 0.5684], ["Ca", 0.5081, 0.6735, 0.6364], ["O", 0.0751, 0.0431, 0.9673], ["O", 0.5113, 0.6756, 0.5679], ["Ca", 0.7461, 0.0777, 0.9028], ["Ca", 0.7295, 0.1175, 0.5441], ["Ca", 0.0625, 0.7832, 0.544], ["Ca", 0.2879, 0.2296, 0.5903], ["O", 0.9446, 0.5644, 0.6646], ["O", 0.2913, 0.5665, 0.6593], ["Ca", 0.1954, 0.2525, 0.9442], ["O", 0.4022, 0.456, 0.6136], ["O", 0.9784, 0.4977, 0.9248], ["O", 0.6853, 0.1182, 0.7511], ["O", 0.2103, 0.6952, 0.705], ["O", 0.291, 0.8985, 0.6586], ["Ca", 0.0668, 0.4545, 0.5442], ["Ca", 0.7148, 0.7957, 0.6829], ["Ca", 0.8546, 0.3481, 0.6385], ["O", 0.2295, 0.3843, 0.7099], ["Ca", 0.7319, 0.4546, 0.5437], ["O", 0.4253, 0.8188, 0.7493], ["O", 0.6325, 0.2392, 0.6596], ["Ca", 0.6599, 0.1074, 0.8495], ["Ca", 0.1784, 0.014, 0.6375], ["O", 0.2893, 0.5805, 0.5231], ["O", 0.6228, 0.2475, 0.5231], ["Ca", 0.953, 0.2312, 0.5909], ["O", 0.5405, 0.9746, 0.8815], ["O", 0.6221, 0.9006, 0.6578], ["O", 0.8437, 0.3415, 0.5679], ["Ca", 0.594, 0.215, 0.7317], ["Ca", 0.039, 0.0938, 0.6874], ["O", 0.7366, 0.1217, 0.614], ["O", 0.9561, 0.9142, 0.523], ["O", 0.5115, 0.6949, 0.7036], ["O", 0.1969, 0.0187, 0.7036], ["O", 0.8429, 0.6755, 0.5662], ["O", 0.965, 0.5569, 0.5228], ["O", 0.1211, 0.3821, 0.9674], ["O", 0.4029, 0.1212, 0.6134], ["O", 0.2664, 0.878, 0.5225], ["Ca", 0.7662, 0.7021, 0.9041], ["Ca", 0.1934, 0.9429, 0.9472], ["O", 0.9556, 0.8961, 0.6613], ["O", 0.2961, 0.538, 0.9169], ["O", 0.4378, 0.414, 0.9679], ["Ca", 0.8467, 0.0072, 0.6363], ["O", 0.1765, 0.3415, 0.5666], ["O", 0.3257, 0.1526, 0.9289], ["Ca", 0.398, 0.7875, 0.5439], ["Ca", 0.3169, 0.9126, 0.7301], ["Ca", 0.4113, 0.8006, 0.6822], ["Ca", 0.4326, 0.7636, 0.9009], ["Ca", 0.0611, 0.7144, 0.9043], ["O", 0.0649, 0.785, 0.6142], ["O", 0.6645, 0.5155, 0.9274], ["Ca", 0.2847, 0.8968, 0.5904], ["Ca", 0.8703, 0.2817, 0.9494], ["Ca", 0.1815, 0.3393, 0.6386], ["O", 0.6318, 0.8906, 0.5227], ["O", 0.2989, 0.2236, 0.5229], ["O", 0.5865, 0.0609, 0.8156], ["O", 0.3933, 0.1162, 0.7483], ["O", 0.1764, 0.008, 0.5682], ["O", 0.8182, 0.9968, 0.7015], ["O", 0.2979, 0.8375, 0.9201], ["O", 0.0648, 0.1191, 0.6142], ["O", 0.0658, 0.4559, 0.6144], ["O", 0.6, 0.545, 0.5225], ["Ca", 0.8744, 0.9505, 0.9456], ["O", 0.7361, 0.7882, 0.614], ["Ca", 0.7341, 0.7875, 0.5439], ["Ca", 0.7271, 0.1039, 0.6811], ["O", 0.5196, 0.0216, 0.7035], ["Ca", 0.7779, 0.4047, 0.9003], ["Ca", 0.302, 0.2162, 0.7269], ["O", 0.9619, 0.2413, 0.6625], ["Ca", 0.5126, 0.0102, 0.6352], ["O", 0.7475, 0.3785, 0.9689], ["Ca", 0.4305, 0.0592, 0.9057], ["Ca", 0.6238, 0.896, 0.5903], ["Ca", 0.9551, 0.5637, 0.5911], ["Ca", 0.5494, 0.9471, 0.9504], ["O", 0.3994, 0.7861, 0.6136], ["Ca", 0.3343, 0.6204, 0.7295], ["O", 0.6285, 0.5692, 0.661], ["O", 0.9682, 0.1803, 0.9245], ["Ca", 0.2886, 0.5648, 0.5906], ["O", 0.4507, 0.0494, 0.9698], ["Ca", 0.5096, 0.5976, 0.9429], ["Ca", 0.4023, 0.122, 0.5443], ["O", 0.5103, 0.0077, 0.5663], ["Ca", 0.1842, 0.6776, 0.6365], ["Ca", 0.0563, 0.3702, 0.9015], ["Ca", 0.4181, 0.4665, 0.6861], ["Ca", 0.7073, 0.4423, 0.6798], ["Ca", 0.6279, 0.2377, 0.5908], ["O", 0.9331, 0.2114, 0.5225], ["Ca", 0.5378, 0.2885, 0.9475], ["Ca", 0.0637, 0.1206, 0.5438], ["O", 0.0973, 0.7355, 0.9692], ["O", 0.9614, 0.8089, 0.9269], ["Ca", 0.3971, 0.4513, 0.5441], ["O", 0.2991, 0.2354, 0.6577], ["O", 0.8472, 0.2673, 0.8804], ["O", 0.7672, 0.0715, 0.969], ["Ca", 0.4058, 0.1233, 0.6814], ["Ca", 0.6237, 0.5657, 0.5905], ["Ca", 0.5299, 0.0213, 0.7797], ["Ca", 0.8499, 0.6821, 0.6381], ["Ca", 0.199, 0.6046, 0.9465], ["O", 0.87, 0.6138, 0.885], ["O", 0.5142, 0.3305, 0.7042], ["O", 0.6422, 0.1721, 0.9248], ["Ca", 0.5045, 0.3413, 0.6353]]}, "definitions": "The barrier for holes is the channel's valence edge less the insulator's, and that for electrons is the insulator's conduction edge less the channel's. By our own rule, the glass's valence edge passes over one filled level for every 20 anions, which in oxides usually puts it 0.2 to 0.7 eV under the highest, and with nitrogen can put it further. Its conduction edge passes over up to as many empty levels that are spread over fewer than ten atoms.", "notes_on_the_results": {"caveats": ["Half or more of this design's stacks partly crystallised, so its mean barriers aren't those of a wholly amorphous insulator."]}, "run_times": ["r²SCAN and HSE06 on the channel's crystal (4 atoms): 11 s on 16 vCPUs (Intel Xeon).", "melt, quench and vibrations of the glass with PET-MAD, 6 runs (112 atoms): 1,870 to 2,284 s each on 4 vCPUs (AMD EPYC).", "r²SCAN relaxation of the glass in the DFT code, 6 runs (112 atoms): 133 to 741 s each on 16 vCPUs (AMD EPYC).", "levels of the glass in the DFT code, once with HSE06 and twice with dielectric-dependent PBE0, 6 runs (112 atoms): 326 to 710 s each on 16 vCPUs (AMD EPYC, Intel Xeon).", "melt and quench of the insulator on the channel with PET-MAD, 10 runs (295 atoms): 620 to 1,533 s each on 16 vCPUs (AMD EPYC, Intel Xeon).", "r²SCAN relaxation of the stack in the DFT code, 10 runs (385 atoms): 475 to 1,328 s each on 16 vCPUs (AMD EPYC, Intel Xeon)."]}